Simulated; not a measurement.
{"formula": "TiCuZn", "space_group": "P4/nmm", "property": "plasma frequency and Fermi velocity", "method": {"name": "r²SCAN", "program": "The DFT code and BoltzTraP2 26.3.1", "known_error": "In our tests on 28 metals, its plasma frequencies missed the measured ones by 13% in the median and were mostly too high, most of all in the magnets Fe and FeSn, at 1.7 and 2.6 times the measured."}, "notes": ["BoltzTraP2 interpolated the bands from 234 irreducible k-points. The sums over the Fermi surface are at 300 K, without spin–orbit coupling. The plasma frequency is Drude's, unscreened. All electrons are taken to have one mean free path λ, which isn't calculated. Correlations that make electrons heavier are left out."], "caution": "The crystal's structure or ground state is in some doubt; see the notes after the results.", "structure": {"origin_choice": 2, "cell": {"a": 2.956, "c": 9.668}, "sites": [["Ti", "2c", 0.25, 0.25, 0.0959], ["Cu", "2c", 0.25, 0.25, 0.7317], ["Zn", "2c", 0.25, 0.25, 0.4141]], "relaxed_in": "r²SCAN", "starting_structure": "a calculated one from the Alexandria database"}, "values": {"plasma_frequency_eV": 5.05, "rms_fermi_velocity_1e5_m_per_s": 7.01, "resistivity_times_mean_free_path_1e-16_ohm_m2": 13.9, "lowest_plasma_frequency_eV": 4.12, "highest_plasma_frequency_eV": 5.46, "resistivity_times_mean_free_path_along_best_axis_1e-16_ohm_m2": 12.2, "resistivity_times_mean_free_path_along_worst_axis_1e-16_ohm_m2": 19.5}, "ground_state": {"method": "r²SCAN", "program": "dft", "energy_above_hull_meV_per_atom": 85, "magnetic_order": "none"}, "notes_on_the_results": {"notes": ["The plasma frequency is 5.46 eV in the ab plane and 4.12 along c, with a root mean square of 5.05. On their own k-mesh, these sums have 0.28 states per eV and atom at the Fermi level.", "The resistivity times λ is 12.2 × 10⁻¹⁶ Ω m² in the ab plane and 19.5 along c, with a harmonic mean of 13.9.", "The remaining notes are on the crystal's structure and ground state.", "Another structure of this formula, one from Alexandria in space group P-6m2, lies 31 meV per atom below the crystal."]}, "run_times": {"this_property": ["r²SCAN single point with band energies, 3 runs (6 atoms, 512 k-points): from 11 s (bands at 98 k-points) to 26 s (bands at 320 k-points) on 4 vCPUs (Intel Xeon), summing to 54 s.", "BoltzTraP2, band interpolation and Boltzmann transport, 2 runs (6 atoms, 5 bands): 9 s (98 irreducible k-points) and 11 s (234 irreducible k-points) on 4 vCPUs (AMD EPYC).", "Together these used 4.9 vCPU-minutes."]}}